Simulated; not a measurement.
{"formula": "Ca2Ni3CuSi2", "space_group": "P3m1", "property": "surface energy and work function", "of": {"face": "(1 0 -1 1)", "terminations": ["half a plane of Ni, with Si at 0.38 Å beneath it as cut", "half a plane of Ni, with Cu at 0.52 Å beneath it as cut"]}, "method": {"name": "r²SCAN on a slab", "program": "dft", "known_error": "In our r²SCAN tests, work functions were 0.2 eV too low on average and up to 0.7 (37 faces of 16 crystals), and five elements' mean surface energies within 21% of measurement; compounds' are untested."}, "notes": ["The slab has no spin, so any moment that Ni would take up at the face is left out.", "The surface stress is rough: in our test on one face of a metal, it went from 0.8 to 1.9 N/m with the mesh and the thickness.", "The cut leaves half of one plane on each side, and a face that ends in a whole plane can have very different values.", "The slab's two sides differ, so its energy and stress are their means, and any pair of numbers is in the order of the terminations.", "The slab is bare and stoichiometric. A learned potential (PET-OMat) chose its cut and starting positions, from which r²SCAN relaxed it, with its middle held. A reconstruction may have been missed, and no other thickness was tried."], "structure": {"cell": {"a": 3.986, "c": 9.865}, "sites": [["Ca", "1a", 0, 0, 0], ["Ca", "1b", "1/3", "2/3", 0.4948], ["Ni", "1a", 0, 0, 0.2825], ["Ni", "1a", 0, 0, 0.7111], ["Ni", "1b", "1/3", "2/3", 0.2065], ["Cu", "1b", "1/3", "2/3", 0.7901], ["Si", "1c", "2/3", "1/3", 0.2447], ["Si", "1c", "2/3", "1/3", 0.7321]], "relaxed_in": "r²SCAN", "starting_structure": "a calculated one from the Open Quantum Materials Database", "slab": {"atoms": 64, "thickness_A": 13.0, "surface_cell": {"a": 7.97, "b": 10.64, "gamma": 79.2}}}, "values": {"mean_surface_energy_J_per_m2": 1.61, "work_function_eV": [4.37, 3.56], "mean_tensile_surface_stress_averaged_over_directions_N_per_m": 0.7, "outer_atoms_move_out_from_slab_middle_A": [{"Ni": -0.17}, {"Ni": -0.2}]}, "ground_state": {"method": "r²SCAN", "program": "dft", "energy_above_hull_meV_per_atom": 6, "magnetic_order": "none"}, "notes_on_the_results": {"notes": ["The cut breaks 12.0 Ca–Ni (2.79 to 3.14 Å), 9.6 Ca–Si (3.28 to 3.37 Å), 8.4 Ni–Si (2.31 to 2.33 Å), 4.8 Cu–Si (2.37 Å), 3.6 Ni–Ni (2.42 Å), 2.4 Ca–Cu (3.10 Å) and 2.4 Ni–Cu (2.43 Å) bonds per nm², besides 2.4 Ca–Si (3.50 Å) contacts, for the two new faces together.", "Another cut of this face gives 1.62 J/m², as the mean of its two sides."]}, "run_times": {"this_property": ["The learned potential PET-OMat, first guess at the structure, which DFT may not use (8 atoms): 9 s on 4 vCPUs (AMD EPYC).", "The learned potential PET-OMat, screening and relaxations of candidate slabs, 3 runs (at most 112 atoms): from 61 s (1 face) to 4.0 min (13 faces) on 16 vCPUs (AMD EPYC), summing to 6.2 min.", "r²SCAN relaxation in a fixed cell, 6 runs (cell with vacuum): from 14 s (16 atoms, 100 k-points, 4 steps) to 2.8 min (64 atoms, 20 k-points, 5 steps) on 16 vCPUs (AMD EPYC), summing to 8.8 min.", "r²SCAN single point, 11 runs: from 13 s (16 atoms, 196 k-points, cell with vacuum) to 4.6 min (48 atoms, 42 k-points, cell with vacuum) on 16 vCPUs, summing to 19 min.", "r²SCAN single point (8 atoms, 1,372 k-points): 46 s on 4 vCPUs (Intel Xeon).", "Together these used 9.0 vCPU-hours.", "These runs were for 6 cuts of its faces together."]}}